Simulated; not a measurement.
{"formula": "Rb2EuI4", "space_group": "Pbam", "property": "electric field gradients and quadrupole couplings", "method": {"name": "r²SCAN+rVV10", "program": "dft", "known_error": "In our tests on 74 crystals, none a known magnet or with a U, 83 quadrupole couplings lay typically 10% from the measured ones, but small ones can be far off, and in four salts with nearly degenerate d orbitals Fe's Mössbauer splittings were mostly 1.6 to 3 times too large."}, "notes": ["The gradients are for atoms at rest. Vzz is the tensor's principal value of largest size. A coupling is the size of eQVzz/h, for the isotope's tabulated quadrupole moment Q (Stone, IAEA, INDC(NDS)-0833, 2021). A site's number counts its element's sites in the structure's order.", "Spin–orbit coupling is left out, which can move the gradients at and beside Eu and I. In our tests it moved some heavy elements' by next to nothing, and Bi's in Bi₂Se₃ by over half.", "We haven't compared a gradient at Eu with measurement, so the known error doesn't cover it.", "The gradients are those of the magnetic state, whose order, uneven filling of the orbitals or slight distortion can give a site a gradient or an asymmetry that the structure's symmetry forbids. Where it makes a site's atoms differ, the largest is given. An NQR line leaves out the hyperfine field of that order, which would split it.", "The remaining notes are on the crystal's structure and ground state.", "r²SCAN can make the volume of a compound of divalent Eu 5% too small.", "r²SCAN puts europium's filled 4f states too high, so the real gap may be much wider than r²SCAN's.", "With spin–orbit coupling a gap in r²SCAN+rVV10 is usually too narrow, so it needn't be nearer the real one than the gap without.", "r²SCAN+rVV10 can choose the wrong magnetic order, or give one to a crystal that really has none."], "caution": "Some of these results are doubtful; see the notes after them.", "values": {"sites": {"Rb": {"Vzz_1e21_V_per_m2": -2.07, "asymmetry": 0.89, "isotope": "87Rb", "quadrupole_coupling_size_MHz": 6.69, "highest_NQR_line_MHz": 3.76}, "Eu": {"Vzz_1e21_V_per_m2": -6.48, "asymmetry": 0.79, "isotope": "151Eu", "quadrupole_coupling_size_MHz": 142, "highest_NQR_line_MHz": 38.7}, "I1": {"Vzz_1e21_V_per_m2": -6.71, "asymmetry": 0.33, "Vzz_axis": "at 81° to its shortest bond (to Eu)", "isotope": "127I", "quadrupole_coupling_size_MHz": 112, "highest_NQR_line_MHz": 32.8}, "I2": {"Vzz_1e21_V_per_m2": 3.12, "asymmetry": 0.73, "Vzz_axis": "along b", "isotope": "127I", "quadrupole_coupling_size_MHz": 51.9, "highest_NQR_line_MHz": 14.4}}}, "structure": {"cell": {"a": 9.085, "b": 14.446, "c": 4.954}, "sites": [["Rb", "4g", 0.0866, 0.3214, 0], ["Eu", "2b", 0, 0, 0.5], ["I", "4g", 0.2254, 0.053, 0], ["I", "4h", 0.1312, 0.7947, 0.5]], "relaxed_in": "r²SCAN+rVV10", "starting_structure": "a guess, made by putting other elements into another crystal's structure, and relaxing or resizing it with learned potentials"}, "ground_state": {"method": "r²SCAN+rVV10", "program": "dft", "energy_above_hull_meV_per_atom": 7, "magnetic_order": "ferromagnetic", "kind_of_order_is_decided_in_this_method": false}, "notes_on_the_results": {"notes": ["By Löwdin's projections, I1's p orbital along the axis of Vzz holds 1.87 electrons, and the two across it 1.82 each on average; I2's p orbital along the axis of Vzz holds 1.84 electrons, and the two across it 1.88 each on average. These counts move charge from anions to cations, so they compare only between sites with like neighbours, and to about 0.03 electron. In our tests an imbalance of under 0.2 electron followed the gradient poorly.", "Where the asymmetry is near 1, Vzz's sign and axis say little.", "The remaining notes are on the crystal's structure and ground state.", "The magnetic order is undecided, since the lowest states are too close to rank with confidence.", "The gap depends on the order: in r²SCAN+rVV10 and on the same k-points, another state, with opposed spins and no net moment, has a gap that is 0.08 eV wider."]}, "run_times": {"this_property": ["r²SCAN+rVV10 single point with electric field gradients (14 atoms, 64 k-points, spin-polarised): 62 s on 16 vCPUs (Intel Xeon).", "r²SCAN+rVV10 single point (14 atoms, 64 k-points, spin-polarised): 78 s on 16 vCPUs (Intel Xeon).", "Together these used 37 vCPU-minutes."]}}